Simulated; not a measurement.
{"formula": "BaSrSiS4", "space_group": "P2_1/m", "property": "Bader charges", "method": {"name": "r²SCAN+rVV10, with Bader's analysis of the density", "program": "our DFT code", "known_error": "In our tests on over 100 crystals, our DFT code's and VASP's mean charges of an element differed by 0.01 e in the median, and by about 0.3 e at most, in perchlorates, where our DFT code's match a calculation with all the electrons."}, "notes": ["A Bader charge is not an oxidation state: in a salt it's usually smaller, and in an alloy it also counts how the atoms share the space.", "Our own script averages the atoms' charges, and gives any maximum of the density on a bond between two like atoms of a non-metal or metalloid to those atoms.", "The remaining notes are on the crystal's structure and ground state.", "The gap in r²SCAN+rVV10 is typically 20 to 30% too narrow, by our tests."], "structure": {"cell": {"a": 6.552, "b": 6.684, "c": 8.597, "beta": 108.87}, "sites": [["Ba", "2e", 0.2116, 0.25, 0.4226], ["Sr", "2e", 0.283, 0.25, 0.9544], ["Si", "2e", 0.7088, 0.25, 0.7994], ["S", "2e", 0.8799, 0.25, 0.0546], ["S", "2e", 0.908, 0.25, 0.6467], ["S", "4f", 0.5006, 0.4998, 0.2562]], "relaxed_in": "r²SCAN+rVV10", "starting_structure": "a calculated one from the Alexandria database"}, "values": {"mean_charges_e": {"Ba": 1.54, "Sr": 1.56, "Si": 2.71, "S": -1.45}, "mean_basin_volumes_Å3": {"Ba": 26.9, "Sr": 18.6, "Si": 5.4, "S": 31.8}}, "ground_state": {"method": "r²SCAN+rVV10", "program": "our DFT code", "energy_above_hull_meV_per_atom": 0, "magnetic_order": "none"}, "run_times": {"this_property": ["Our DFT code, r²SCAN+rVV10 single point with Bader charges (14 atoms, 120 k-points): 13 s on 16 vCPUs (AMD EPYC)."]}}